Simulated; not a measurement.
{"formula": "RbYS2", "space_group": "R-3m", "property": "Seebeck coefficient against doping and temperature", "of": {"carriers": "electrons"}, "method": {"name": "Boltzmann equation at a constant relaxation time, on r²SCAN's bands with spin–orbit coupling and without rVV10", "program": "The DFT code and BoltzTraP2 26.3.1", "known_error": "In our only tests with gaps over 1 eV in r²SCAN, on three oxides and TiCoSb, whose gaps reach 2.2 eV, it fell short of all 14 measured coefficients, typically by a third."}, "notes": ["BoltzTraP2 interpolated the bands from 257 k-points that symmetry leaves distinct, and misses further points near the edges by about 1 meV.", "Each mass is that of one parabolic band with as many electrons and the same conductivity or Seebeck coefficient.", "The values without an axis are for grains of all orientations side by side.", "While one sign of carrier conducts, the coefficient depends on how the relaxation time changes with energy, and not on its length. The second set of values has scattering in proportion to the density of states, which in doped crystals missed measurements by more, nearly always falling short, and sometimes had the wrong sign.", "The highest power factor is sought among the dopings of 10¹⁷ to 10²¹ per cm³ that give the coefficient the carriers' own sign, and leave the Fermi level within 0.5 eV of the gap.", "Doping only moves the Fermi level in the static crystal's bands, which is crude at 10²¹ per cm³. Phonon drag and polarons are left out, and whether the crystal can be so doped or so heated isn't calculated.", "The remaining notes are on the crystal's structure and ground state.", "The gap in r²SCAN+rVV10 is typically 20 to 30% too narrow, by our tests."], "structure": {"cell": {"a": 4.046, "c": 22.828}, "sites": [["Rb", "3a", 0, 0, 0], ["Y", "3b", 0, 0, 0.5], ["S", "6c", 0, 0, 0.2313]], "relaxed_in": "r²SCAN+rVV10", "starting_structure": "a measured one from the Crystallography Open Database"}, "values": {"net_doping_per_cm3": [1e+18, 1e+19, 1e+20, 1e+21], "seebeck_coefficient_microvolt_per_K": {"300 K": [-536, -339, -156, -43], "600 K": [-627, -429, -237, -83], "900 K": [-681, -483, -288, -118]}, "seebeck_coefficient_with_scattering_by_density_of_states_microvolt_per_K": {"300 K": [-485, -290, -117, -22], "600 K": [-576, -379, -190, -47], "900 K": [-628, -430, -236, -72]}, "seebeck_coefficient_by_axis_microvolt_per_K": {"a": {"300 K": [-537, -340, -157, -44], "600 K": [-629, -431, -239, -87], "900 K": [-685, -487, -292, -124]}, "c": {"300 K": [-534, -337, -154, -39], "600 K": [-622, -424, -231, -72], "900 K": [-670, -472, -276, -98]}}, "conductivity_over_relaxation_time_1e18_per_ohm_m_s": {"300 K": [0.05, 0.5, 4.9, 44], "600 K": [0.048, 0.48, 4.7, 43], "900 K": [0.046, 0.46, 4.5, 42]}, "conductivity_over_relaxation_time_by_axis_1e18_per_ohm_m_s": {"a": {"300 K": [0.055, 0.55, 5.4, 50], "600 K": [0.053, 0.53, 5.3, 49], "900 K": [0.051, 0.51, 5.1, 48]}, "c": {"300 K": [0.04, 0.4, 3.9, 33], "600 K": [0.037, 0.37, 3.7, 31], "900 K": [0.034, 0.34, 3.4, 29]}}, "fermi_level_above_the_conduction_band_bottom_eV": {"300 K": [-0.1, -0.04, 0.04, 0.24], "600 K": [-0.25, -0.13, 0.0, 0.23], "900 K": [-0.42, -0.24, -0.05, 0.21]}, "conductivity_mass_in_electron_masses": {"300 K": [0.57, 0.57, 0.58, 0.64], "600 K": [0.59, 0.59, 0.6, 0.65], "900 K": [0.62, 0.62, 0.62, 0.67]}, "seebeck_mass_in_electron_masses": {"300 K": [1.4, 1.4, 1.4, 1.4], "600 K": [1.4, 1.4, 1.4, 1.5], "900 K": [1.4, 1.4, 1.4, 1.5]}, "highest_power_factor_over_relaxation_time_1e10_W_per_m_K2_s": {"300 K": 12, "600 K": 33, "900 K": 59}, "doping_at_that_power_factor_per_cm3": {"300 K": 1e+20, "600 K": 4e+20, "900 K": 7e+20}, "seebeck_coefficient_at_that_power_factor_microvolt_per_K": {"300 K": -133, "600 K": -135, "900 K": -140}, "gap_of_these_bands_eV": 2.66}, "ground_state": {"method": "r²SCAN+rVV10", "program": "dft", "energy_above_hull_meV_per_atom": 0, "magnetic_order": "none"}, "notes_on_the_results": {"notes": ["The bands have a gap of 2.66 eV, against a gap of 2.69 eV without spin–orbit coupling.", "Within 0.3 eV of their bottom, the conduction bands have minima at the zone-boundary point k = (0, 0.5, 1) (3 valleys). Here k is in the reciprocal axes of the conventional cell. Valleys with a barrier of under 15 meV between them count as one."]}, "run_times": {"this_property": ["r²SCAN single point, 2 runs (4 atoms): 4 s (100 k-points) and 6 s (392 k-points) on 4 vCPUs (AMD EPYC).", "r²SCAN single point with band energies, 2 runs (4 atoms, 100 k-points): 4 s (bands at 8 k-points) and 6 s (bands at 68 k-points) on 4 vCPUs (AMD EPYC).", "r²SCAN+SOC single point with band energies (4 atoms, 100 k-points, bands at 48 k-points): 15 s on 4 vCPUs (Intel Xeon).", "r²SCAN+SOC single point with band energies, 2 runs (4 atoms, 100 k-points): 6 s (bands at 106 k-points) and 8 s (bands at 143 k-points) on 16 vCPUs (AMD EPYC).", "BoltzTraP2, band interpolation and Boltzmann transport (4 atoms, 4 bands, 257 irreducible k-points): 7 s on 4 vCPUs (AMD EPYC).", "BoltzTraP2, band interpolation and search for valleys (4 atoms, 4 bands, 257 irreducible k-points): 5 s on 4 vCPUs (AMD EPYC).", "Together these used 6.9 vCPU-minutes."]}}